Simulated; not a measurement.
{"material": "5 layers of WS₂, stacked as AbA BcB AbA BaB CbC", "series": ["5 layers of WS₂: the stacking changes"], "method": "Plane-wave PAW DFT in VASP, with static nuclei and a dipole correction, for a free-standing stack. It's relaxed in r²SCAN+rVV10 at 380 eV and 12×12 k-points, and again in each of rev-vdW-DF2, optB86b-vdW and LDA, on that method's own lattice. The lattice is the lone layer's. HSE06-D3(BJ) gives single points on the r²SCAN+rVV10 structures, at 350 eV and 6×6 k-points. Levels are generalised Kohn–Sham ones, on the mesh and the lines of symmetry, or for HSE06 on its mesh and at the main method's edges and valleys. Spin–orbit coupling is left out unless it's named, and starts with spin were tried in r²SCAN+rVV10. Each layer's type of structure is assumed, and it may never have been made in that form. The stacking is chosen, and keeps its threefold symmetry. It needn't be the lowest. The FFT grids are set by hand, so that compared runs share them, and VASP warns wherever one is under its accurate size.", "definitions": "A stacking's letters are its planes' sites from the bottom, with capitals for the anions and a space between layers. Two layers are parallel if the sites run the same way from the first plane of each to its second. The binding energy is against the layers alone on the same lattice, per area of one interface, and a spacing is between the facing planes of atoms. The potential's step is the electrostatic potential in the vacuum above less that below, and so is positive where the dipole points up. An electron's vacuum level is that much higher below than above. The polarisation is the dipole per area, which is ε₀ times the step. The moved electrons are those that cross the middle of a gap as the layers are put together.", "known_errors": ["Against measurements, r²SCAN+rVV10's mean absolute error, as a share of their mean, is 16% for the steps of BN's and four dichalcogenides' parallel stacks of 2 to 6 layers (chiefly Wang et al., arXiv:2108.07659, and Cao et al., arXiv:2407.20303; 14 values, mostly too low; 18% in changes between like cases, with 13 of 16 the right way; mark met); 0.3% for hexagonal layers' lattice constants, against their bulk crystals' (11 values, mostly too high; 2.2% in changes between like cases, with 53 of 53 the right way; mark met); 1.6% for the distances between layers' middles, against their bulk crystals' (13 values, mostly too high; 3.4% in changes between like cases, with 67 of 67 the right way; mark met). The marks are our own, and were set beforehand.", "r²SCAN+rVV10's steps are 10% off measured ones in bilayers and 20% in thicker stacks, for BN and dichalcogenides. It puts MoS₂'s above those of WS₂, MoSe₂ and WSe₂, where the one study of all four puts it lowest.", "The LDA has no long-range dispersion. Its binding energies in an early sample of bilayers differ from r²SCAN+rVV10's by 34% (144 cases, mostly below, and 50% at worst).", "Band edges and gaps weren't checked against measurements. These methods' gaps, HSE06's included, are usually under a free layer's quasiparticle gap."], "layers": [{"layer": "WS₂", "structure": "trigonal prismatic (H)", "r²SCAN+rVV10": {"own_lattice_constant_A": 3.173, "strain_percent": 0.0, "size_of_its_own_step_V": 0.0}}], "each_layer_against_the_one_below": ["parallel", "parallel", "antiparallel", "parallel"], "lattice_constant_A": {"r²SCAN+rVV10": 3.173, "rev-vdW-DF2": 3.17, "optB86b-vdW": 3.168, "LDA": 3.131}, "binding_energy_meV_per_A2": {"r²SCAN+rVV10": 22.42, "LDA": 12.24}, "spacings_from_the_bottom_A": {"r²SCAN+rVV10": [3.129, 3.12, 3.128, 3.128], "rev-vdW-DF2": [3.051, 3.05, 3.055, 3.051], "optB86b-vdW": [3.067, 3.066, 3.074, 3.067], "LDA": [2.937, 2.945, 2.945, 2.938]}, "potential's_step_mV": {"r²SCAN+rVV10": 55.1, "rev-vdW-DF2": 61.2, "optB86b-vdW": 57.7, "LDA": 78.4, "HSE06-D3(BJ)": 49.5}, "methods_agree_on_its_sign": "yes", "polarisation_pC_per_m": {"r²SCAN+rVV10": 0.488, "rev-vdW-DF2": 0.542, "optB86b-vdW": 0.511, "LDA": 0.694, "HSE06-D3(BJ)": 0.438}, "rise_of_the_mean_potential_at_the_atoms_from_each_layer_to_the_next_mV": {"r²SCAN+rVV10": [-46.1, 54.4, 0.0, 46.9], "rev-vdW-DF2": [-51.4, 59.8, 0.5, 52.3], "rev-vdW-DF2 with spin–orbit coupling": [-50.8, 59.1, 0.7, 51.9], "optB86b-vdW": [-48.8, 56.2, 0.5, 49.7], "LDA": [-65.6, 76.4, 0.9, 66.6], "HSE06": [-41.4, 48.7, 0.2, 42.0]}, "electrons_moved_up_across_each_gap_1e12_per_cm2": {"r²SCAN+rVV10": [1.66, -1.69, 0.06, -1.65]}, "gap_eV": {"r²SCAN+rVV10": 1.24, "rev-vdW-DF2": 1.063, "rev-vdW-DF2 with spin–orbit coupling": 0.986, "optB86b-vdW": 1.096, "LDA": 0.934, "HSE06": 1.666}, "valence_and_conduction_edges_against_the_vacuum_above_eV": {"r²SCAN+rVV10": [-5.254, -4.014], "rev-vdW-DF2": [-5.282, -4.219], "rev-vdW-DF2 with spin–orbit coupling": [-5.277, -4.291], "optB86b-vdW": [-5.257, -4.161], "LDA": [-5.177, -4.242], "HSE06": [-5.465, -3.8]}, "their_places": {"r²SCAN+rVV10": ["Γ, with 9%, 36%, 35%, 17% and 3% on the layers from the bottom", "0.53 of the way from Γ to K, with 4%, 13%, 34%, 33% and 16% on the layers from the bottom"], "rev-vdW-DF2 with spin–orbit coupling": ["Γ, with 9%, 38%, 35%, 16% and 2% on the layers from the bottom", "0.53 of the way from Γ to K, with 3%, 7%, 19%, 39% and 33% on the layers from the bottom"], "HSE06": ["Γ, with 8%, 35%, 36%, 18% and 3% on the layers from the bottom", "K, with 0%, 0%, 0%, 0% and 100% on the layers from the bottom"]}, "r²SCAN+rVV10_structure": {"cell_A": [[2.7482, -1.5867, 0.0], [2.7482, 1.5867, 0.0], [0.0, 0.0, 43.0]], "fractional_positions": {"S": "0.0000 0.0000 0.1727; 0.0000 0.0000 0.2454; 0.3333 0.3333 0.3182; 0.3333 0.3333 0.3910; 0.0000 0.0000 0.4635; 0.0000 0.0000 0.5363; 0.3333 0.3333 0.6091; 0.3333 0.3333 0.6818; 0.6667 0.6667 0.7546; 0.6667 0.6667 0.8274", "W": "0.3333 0.3333 0.2090; 0.6667 0.6667 0.3546; 0.3333 0.3333 0.4999; 0.0000 0.0000 0.6455; 0.3333 0.3333 0.7910"}}, "run_times": ["r²SCAN+rVV10 relaxation in VASP, 3 runs (3 atoms): 62 to 98 s each on 8 vCPUs (AMD EPYC).", "r²SCAN+rVV10 relaxation in VASP (15 atoms): 614 s on 16 vCPUs (AMD EPYC).", "r²SCAN+rVV10 single point and bands in VASP (15 atoms): 281 s on 32 vCPUs (AMD EPYC).", "rev-vdW-DF2 relaxation in VASP, 3 runs (3 to 15 atoms): 80 to 375 s each on 8 vCPUs (AMD EPYC).", "rev-vdW-DF2 single point and bands in VASP (15 atoms): 547 s on 16 vCPUs (AMD EPYC).", "rev-vdW-DF2 single point and bands with spin–orbit coupling in VASP (15 atoms): 815 s on 32 vCPUs (AMD EPYC).", "optB86b-vdW relaxation in VASP, 3 runs (3 to 15 atoms): 68 to 1,090 s each on 8 vCPUs (AMD EPYC).", "optB86b-vdW single point and bands in VASP (15 atoms): 281 s on 16 vCPUs (AMD EPYC).", "LDA relaxation in VASP, 3 runs (3 to 15 atoms): 35 to 385 s each on 8 vCPUs (AMD EPYC, Intel Xeon).", "LDA single point and bands in VASP (15 atoms): 205 s on 16 vCPUs (AMD EPYC).", "r²SCAN+rVV10 single points with spin in VASP (15 atoms): 1,200 s on 16 vCPUs (AMD EPYC).", "r²SCAN+rVV10 single points of the layers, together and alone, in VASP (15 atoms): 579 s on 16 vCPUs (Intel Xeon).", "HSE06-D3(BJ) single point in VASP (15 atoms): 1,287 s on 32 vCPUs (AMD EPYC)."]}